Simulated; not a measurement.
{"formula": "Mg2CdZnSe4", "space_group": "I-42m", "property": "quasiparticle band gap", "method": {"name": "G₀W₀ from r²SCAN, without phonons or spin–orbit coupling, but for the values that name the coupling", "program": "dft", "known_error": "In our tests on 44 semiconductors without heavy atoms, none an oxide, G₀W₀ from r²SCAN missed the measured band gap by 0.15 eV on average, and was more often too wide."}, "notes": ["For the gap with spin–orbit coupling, each band edge is moved as the coupling moves it in r²SCAN.", "Excitons absorb light below this gap: by some tens of meV in a covalent semiconductor, by up to several tenths of an eV in an oxide, and by 1 to 4 eV where molecular ions or separate groups, such as NO₂⁻ or VO₄³⁻, hold them.", "The DFT code gives the quasiparticle levels, and our own scripts extrapolate them in plane waves and k-points and interpolate them onto a denser mesh of k-points."], "values": {"band_gap_eV": 3.3, "gap_type": "direct", "valence_top_at": "Γ", "conduction_bottom_at": "Γ", "least_direct_gap_eV": 3.3, "numerical_error_eV": 0.07, "quasiparticle_weight_at_valence_top": 0.78, "quasiparticle_weight_at_conduction_bottom": 0.81, "gap_between_the_same_states_in_r²SCAN_eV": 2.28, "gap_between_the_same_states_with_bare_exchange_eV": 8.5, "band_gap_with_spin_orbit_eV": 3.18, "least_direct_gap_with_spin_orbit_eV": 3.18}, "structure": {"cell": {"a": 5.918, "c": 11.706}, "sites": [["Mg", "4d", 0, 0.5, 0.25], ["Cd", "2a", 0, 0, 0], ["Zn", "2b", 0, 0, 0.5], ["Se", "8i", 0.2359, 0.2359, 0.3755]], "relaxed_in": "r²SCAN+rVV10", "starting_structure": "a calculated one from the Alexandria database"}, "ground_state": {"method": "r²SCAN+rVV10", "program": "dft", "energy_above_hull_meV_per_atom": 20, "band_gap_eV": 2.23, "magnetic_order": "none"}, "notes_on_the_results": {"notes": ["G₀W₀ starts from r²SCAN without rVV10, whose gap on this structure is 2.28 eV.", "On 32 k-points, with the screening and the empty bands cut off at 100 eV, G₀W₀'s gap is an unconverged 3.15 eV. Extrapolating the mesh, from 16 and 32 points, changes that by +0.05 eV. Extrapolating the basis, by runs with harder PAW files and cutoffs of up to 260 eV on a coarser mesh, and by a remainder that is fitted to higher cutoffs in small cells, changes it by +0.09 eV. The numerical error is about ±0.07 eV, mostly from the basis."]}, "run_times": {"this_property": ["G₀W₀@r²SCAN quasiparticle energies with their ground state, 5 runs (8 atoms): from 19 s (4 k-points, 523 bands, 100 eV screening cutoff) to 75 s (32 k-points, 523 bands, 100 eV screening cutoff) on 4 vCPUs (AMD EPYC), summing to 3.3 min.", "G₀W₀@r²SCAN quasiparticle energies with their ground state (8 atoms, 4 k-points, 2,013 bands, 260 eV screening cutoff): 21 s on 16 vCPUs (AMD EPYC).", "r²SCAN+rVV10 single point with band energies (8 atoms, 75 k-points, bands at 6 k-points): 5 s on 4 vCPUs (AMD EPYC 9R45).", "r²SCAN single point, 2 runs (8 atoms): 6 s (75 k-points) and 11 s (200 k-points) on 4 vCPUs.", "r²SCAN single point with band energies, 2 runs (8 atoms, 75 k-points): 5 s (bands at 3 k-points) and 17 s (bands at 49 k-points) on 4 vCPUs.", "r²SCAN+SOC single point with band energies (8 atoms, 75 k-points, with a search for the band edges over many further k-points): 10 s on 16 vCPUs (AMD EPYC).", "Together these used 24 vCPU-minutes."]}}